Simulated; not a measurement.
{"formula": "Ti3Pd5", "space_group": "Cmmm", "property": "a calculation that gave no result", "of": {"calculation": "magnetocrystalline anisotropy", "settings": {"functional": "r2SCAN", "self-consistent": false}}, "method": {"name": "magnetocrystalline anisotropy, for the crystal as relaxed in r²SCAN", "program": "dft"}, "notes": ["The remaining notes are on the crystal's structure and ground state.", "r²SCAN can give a metal moments that are too large, or that the real one lacks, and can choose the wrong order."], "caution": "The crystal's structure or ground state is in some doubt; see the notes after the results.", "structure": {"cell": {"a": 7.734, "b": 8.006, "c": 3.913}, "sites": [["Ti", "2a", 0, 0, 0], ["Ti", "4j", 0, 0.27, 0.5], ["Pd", "2b", 0.5, 0, 0], ["Pd", "4e", 0.25, 0.25, 0], ["Pd", "4h", 0.2368, 0, 0.5]], "relaxed_in": "r²SCAN", "starting_structure": "a calculated one from the Alexandria database"}, "ground_state": {"method": "r²SCAN", "program": "dft", "energy_above_hull_meV_per_atom": 52, "magnetic_order": "antiferromagnetic", "kind_of_order_is_decided_in_this_method": false}, "notes_on_the_results": {"notes": ["The anisotropy is not settled, since the spins' response to spin–orbit coupling could not be solved.", "The remaining notes are on the crystal's structure and ground state.", "The crystal lies 52 meV per atom above another structure of this formula, a measured one (COD 1522190) in space group P4/mmm.", "The magnetic order is undecided, since the lowest states are too close to rank with confidence."]}, "run_times": {"this_calculation": ["r²SCAN single point with force-theorem magnetic anisotropy, stopped by an error (16 atoms, 250 k-points, spin-polarised): 1.9 min on 16 vCPUs (Intel Xeon)."]}}